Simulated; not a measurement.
{"formula": "B4C", "space_group": "Cm", "property": "a dopant's or impurity's charge states, levels and formation energy", "of": {"defect": "interstitial Pd"}, "series": ["Guests between the atoms in B4C (Cm)", "Pd between the atoms in different crystals"], "results": {"r²SCAN": {"method": {"name": "r²SCAN supercell at one k-point, searched from several starting structures in PBEsol, with more supplied afterwards, corrected for its size, and set against HSE06's band edges, with the energies of the states that are stable or nearly so from a larger supercell of 315 atoms", "program": "VASP 6.6.1 for the supercells and the alignment of the band edges, and our DFT code for the host's permittivities, gap in HSE06 and competing phases, with our own scripts for the search, the relaxations and the size correction", "known_error": "As it's run here, against 10 measured levels of interstitials (all in Si or Ge), this method was 0.08 eV off on average, or 7% of the gap (18% at worst), where guessing mid-gap is 27% off. Any that it didn't find in the gap (2) count as at its edge. That passed our mark. As it's run here, against 33 measured levels of 4d and 5d metals on a site (21 in Si or Ge), this method was 0.18 eV off on average, or 14% of the gap (35% at worst), and mostly too high, where guessing mid-gap is 26% off. Any that it didn't find in the gap (5) count as at its edge. That passed our mark. The tests of the method as it's run here weren't blind: the calculation, and our rules for which values count, were refined after results on those cases had been seen, though nothing was fitted to them. Formation energies were checked only for 8 interstitial 3d metals in Si, and were 0.43 eV (16%) from measured ones on average, and mostly too low.", "formation_energies": "They are VASP's, all lowered by 0.11 eV, which is our DFT code's difference from it on single points at a charge of 0, each with its own elements. That is because VASP's PAW files here are lighter. At a charge of −4 the shifted energy still lies about 0.18 eV above our DFT code's."}, "values": {"host_band_gap_in_HSE06_eV": 3.8, "stable_charges": [2, 1, 0, -2, -4], "transition_levels": [{"charges": "+2/+1", "above_valence_band_eV": 0.32, "below_conduction_band_eV": 3.47}, {"charges": "+1/0", "above_valence_band_eV": 0.85, "below_conduction_band_eV": 2.95}, {"charges": "0/-2", "above_valence_band_eV": 3.36, "below_conduction_band_eV": 0.44}, {"charges": "-2/-4", "above_valence_band_eV": 3.71, "below_conduction_band_eV": 0.08}], "formation_energy_with_fermi_level_at_valence_band_top_eV": {"+3": 5.57, "+2": 4.89, "+1": 5.21, "0": 6.06, "-1": 9.76, "-2": 12.78, "-3": 16.73, "-4": 20.21}, "formation_energy_with_fermi_level_in_mid_gap_eV": 6.06, "growth_for_these_energies": {"favours_the_defect": "most", "chemical_potentials_from_elements_at_0_K_eV": {"Pd": -0.34}, "in_equilibrium_with": ["elemental C", "solid Pd₂B from the Materials Project"]}, "unpaired_electrons": {"+2": 0, "+1": 1, "0": 0, "-2": 0, "-4": 0}}, "bader_charges": {"method": "Bader's partition of r²SCAN's density in our DFT code, on VASP's structures and spins, in units of e. They are usually much smaller than formal charges.", "by_the_cell's_charge": {"+2": {"guest": -0.09, "nearest_neighbours": [{"element": "B", "count": 9, "mean_charge": 0.42, "in_the_perfect_crystal": 0.6}, {"element": "C", "count": 1, "mean_charge": -2.52, "in_the_perfect_crystal": -2.66}]}, "+1": {"guest": -0.02, "nearest_neighbours": [{"element": "B", "count": 7, "mean_charge": 0.22, "in_the_perfect_crystal": 0.34}, {"element": "C", "count": 1, "mean_charge": -2.54, "in_the_perfect_crystal": -2.66}]}, "0": {"guest": -0.12, "nearest_neighbours": [{"element": "B", "count": 9, "mean_charge": 0.5, "in_the_perfect_crystal": 0.6}, {"element": "C", "count": 1, "mean_charge": -2.57, "in_the_perfect_crystal": -2.66}]}, "−2": {"guest": 0.01, "nearest_neighbours": [{"element": "B", "count": 7, "mean_charge": 0.47, "in_the_perfect_crystal": 0.73}, {"element": "C", "count": 2, "mean_charge": -2.36, "in_the_perfect_crystal": -2.36}]}, "−4": {"guest": -0.5, "nearest_neighbours": [{"element": "B", "count": 9, "mean_charge": 0.77, "in_the_perfect_crystal": 0.81}]}}}, "second_code": {"method": "Our DFT code repeated the stable states in r²SCAN as single points on VASP's structures and spins, with its own PAW files and its own energies of the elements. It then searched each for a lower electronic state, with the spin free and the atoms held. The structures, the band edges, any change in a larger supercell and any hydrogen-like estimate are taken from the first calculation, so those aren't checked.", "levels_above_valence_band": {"(+2/+1)": {"VASP_eV": 0.32, "dft_eV": 0.33, "difference_as_percent_of_the_gap": 0.2}, "(+1/0)": {"VASP_eV": 0.85, "dft_eV": 0.82, "difference_as_percent_of_the_gap": -0.8}, "(0/−2)": {"VASP_eV": 3.36, "dft_eV": 3.32, "difference_as_percent_of_the_gap": -1.2}, "(−2/−4)": {"VASP_eV": 3.71, "dft_eV": 3.67, "difference_as_percent_of_the_gap": -1.2}}, "formation_energy_from_the_elements_in_mid_gap": {"VASP_eV": 5.83, "dft_eV": 5.72, "difference_as_percent": -1.9}, "search_by_charge": {"+2": "It found no state more than 0.05 eV lower.", "+1": "It found no state more than 0.05 eV lower.", "0": "It found no state more than 0.05 eV lower.", "−2": "It found no state more than 0.05 eV lower.", "−4": "It found no state more than 0.05 eV lower."}}, "g0w0": {"method": "Our DFT code ran G₀W₀ from r²SCAN, without spin–orbit coupling, on the host's own cell, with a k-mesh of 4×4×4, and on the defect's closed shells, with the supercell's 120 sites and one k-point. A closed shell's quasiparticle gives the level with the atoms held, and our own code corrects that for the cell's size, taking its charge as a point. VASP's energy of the relaxation that follows is added where an electron leaves, and subtracted where one arrives. A level that takes several electrons at once is the mean of its steps. These levels weren't converged in the cell's size or checked against measurements, and a d or f level can depend strongly on the functional from which G₀W₀ starts.", "host's_gap_eV": 4.06, "levels": {"(+2/+1)": {"r²SCAN's_level_as_percent_of_HSE06's_gap": 9, "G₀W₀'s_level_above_its_valence_band_eV": 0.19, "as_percent_of_its_gap": 5, "steps": [{"from_charge": 2, "to_charge": 1, "G₀W₀'s_level_with_the_atoms_held_eV": 0.51, "r²SCAN's_relaxation_energy_eV": 0.29, "change_in_a_larger_supercell_eV": -0.03}]}, "(+1/0)": {"r²SCAN's_level_as_percent_of_HSE06's_gap": 22, "G₀W₀'s_level_above_its_valence_band_eV": 0.76, "as_percent_of_its_gap": 19, "steps": [{"from_charge": 0, "to_charge": 1, "G₀W₀'s_level_with_the_atoms_held_eV": 0.51, "r²SCAN's_relaxation_energy_eV": 0.27, "change_in_a_larger_supercell_eV": -0.02}]}, "(−2/−4)": {"r²SCAN's_level_as_percent_of_HSE06's_gap": 98, "G₀W₀'s_level_above_its_valence_band_eV": 3.8, "as_percent_of_its_gap": 94, "steps": [{"from_charge": -2, "to_charge": -3, "G₀W₀'s_level_with_the_atoms_held_eV": 4.49, "r²SCAN's_relaxation_energy_eV": 0.44, "change_in_a_larger_supercell_eV": -0.02, "doubt": "The guest has a host atom's site at a charge of −3 but not at −2, so this relaxation energy includes that rearrangement."}, {"from_charge": -4, "to_charge": -3, "G₀W₀'s_level_with_the_atoms_held_eV": 3.45, "r²SCAN's_relaxation_energy_eV": 0.25, "change_in_a_larger_supercell_eV": -0.14}]}}}}, "HSE06": {"method": {"name": "HSE06 supercell at one k-point, with the atoms relaxed from where r²SCAN left them after a search in PBEsol, and from the structures that were supplied afterwards, and corrected for its size, with r²SCAN's changes of energy in a larger supercell of 315 atoms", "program": "Our DFT code, after the semilocal runs in VASP 6.6.1, with our own scripts for the search, the relaxations and the size correction", "known_error": "As it's run here, against 9 measured levels of interstitials (all in Si or Ge), this method was 0.13 eV off on average, or 12% of the gap (28% at worst), where guessing mid-gap is 26% off. Any that it didn't find in the gap (2) count as at its edge. That missed our pass mark, since it lacked over a fifth of the levels. It gave no value for 1 more. As it's run here, against 33 measured levels of 4d and 5d metals on a site (21 in Si or Ge), this method was 0.12 eV off on average, or 10% of the gap (32% at worst), and mostly too high, where guessing mid-gap is 26% off. Any that it didn't find in the gap (6) count as at its edge. That passed our mark. The tests of the method as it's run here weren't blind: the calculation, and our rules for which values count, were refined after results on those cases had been seen, though nothing was fitted to them."}, "values": {"host_band_gap_eV": 3.81, "stable_charges": [2, 1, 0, -2, -4], "transition_levels": [{"charges": "+2/+1", "above_valence_band_eV": 0.16, "below_conduction_band_eV": 3.65}, {"charges": "+1/0", "above_valence_band_eV": 0.68, "below_conduction_band_eV": 3.13}, {"charges": "0/-2", "above_valence_band_eV": 3.33, "below_conduction_band_eV": 0.48}, {"charges": "-2/-4", "above_valence_band_eV": 3.59, "below_conduction_band_eV": 0.22}]}}, "DD-RSH-CAM": {"method": {"name": "DD-RSH-CAM supercell at one k-point, with the atoms relaxed from where r²SCAN left them after a search in PBEsol, and from the structures that were supplied afterwards, and corrected for its size, with r²SCAN's changes of energy in a larger supercell of 315 atoms", "program": "Our DFT code, after the semilocal runs in VASP 6.6.1, with our own scripts for the search, the relaxations and the size correction", "known_error": "As it's run here, against 9 measured levels of interstitials (all in Si or Ge), this method was 0.23 eV off on average, or 20% of the gap (54% at worst), and mostly too high, where guessing mid-gap is 26% off. Any that it didn't find in the gap (2) count as at its edge. That missed our pass mark, since it lacked over a fifth of the levels. It gave no value for 1 more. As it's run here, against 31 measured levels of 4d and 5d metals on a site (21 in Si or Ge), this method was 0.17 eV off on average, or 13% of the gap (32% at worst), and mostly too high, where guessing mid-gap is 25% off. Any that it didn't find in the gap (6) count as at its edge. That passed our mark. It gave no value for 2 more. The tests of the method as it's run here weren't blind: the calculation, and our rules for which values count, were refined after results on those cases had been seen, though nothing was fitted to them."}, "values": {"host_band_gap_eV": 4.02, "stable_charges": [2, 1, 0, -2, -4], "transition_levels": [{"charges": "+2/+1", "above_valence_band_eV": 0.22, "below_conduction_band_eV": 3.79}, {"charges": "+1/0", "above_valence_band_eV": 0.79, "below_conduction_band_eV": 3.23}, {"charges": "0/-2", "above_valence_band_eV": 3.43, "below_conduction_band_eV": 0.58}, {"charges": "-2/-4", "above_valence_band_eV": 3.76, "below_conduction_band_eV": 0.26}]}}}, "formation_energy_from_the_elements_in_mid_gap": {"about": "The guest comes from its element at 0 K, and any atom that it replaces returns to its own, so no compound limits their chemical potentials. The Fermi level is in the middle of HSE06's gap, and each method has its own lowest charge there. The elements have r²SCAN's structures and magnetic orders in each method, but for weak moments and moves worth under 0.05 eV, and any change that r²SCAN found in a larger supercell is added in each. Unless it's noted otherwise, the r²SCAN and rev-vdW-DF2 values are VASP's, shifted by our DFT code's difference from it on single points in r²SCAN. The HSE06 value comes from the same code and supercells as its levels, with no dispersion forces. The rev-vdW-DF2 value comes from single points in VASP on r²SCAN's structures and spins, at each charge within 0.5 eV of the lowest in r²SCAN. HSE06's and rev-vdW-DF2's formation energies haven't been checked against measurements. HSE06's value rests on elemental Pd, and a hybrid is poorly suited to a metal with partly filled d bands.", "r²SCAN": {"program": "VASP, shifted towards our DFT code", "charge": 0, "energy_eV": 5.72}, "HSE06": {"program": "our DFT code", "charge": 0, "energy_eV": 5.29, "by_charge_with_fermi_level_at_valence_band_top_eV": {"+2": 4.45, "+1": 4.62, "0": 5.29, "−2": 11.94, "−4": 19.12}}, "rev-vdW-DF2": {"program": "VASP, shifted towards our DFT code", "charge": 0, "energy_eV": 5.41}, "agreement": {"on_the_sign": "they agree", "spread_eV": 0.43, "spread_as_percent_of_the_mean_size": 8}}, "explaining_quantities": {"about": "These are for the first supercell, and the charges that came out stable, except those whose energy is only an estimate. Each functional relaxes from the last one's structure, and stops once it's predicted to gain under 8 meV more (16 in r²SCAN, after its first step), so distances may be a few hundredths of an Å off its own minimum, or still the last one's. One k-point can split bonds that should be equal, by as much as 6% for a soft centre in a narrow gap, and so a splitting of that size doesn't show a real distortion. A guest's move off its site may be false too. Orbitals are Kohn–Sham ones at the supercell's one k-point, which misses the band edges, and count from that functional's own valence-band top with no correction for the cell's charge, so they aren't transition levels. The nearest atoms needn't all be bonded.", "host_band_edges_on_r²SCAN's_structure_with_the_mean_potentials_aligned": {"r²SCAN": {"valence_band_top_eV": 0.0, "conduction_band_bottom_eV": 3.24}, "HSE06": {"valence_band_top_eV": -0.43, "conduction_band_bottom_eV": 3.37}}, "host_static_permittivity_in_r²SCAN_principal_values": [7.3, 8.0, 8.2], "r²SCAN": {"moments_and_shares": "within VASP's atomic spheres", "by_charge": {"+2": {"nearest_atoms_Å": {"B": [1.96, 1.99, 2.06, 2.15, 2.17, 2.22, 2.24, 2.28, 2.3], "C": [2.18, 2.41]}, "largest_move_of_a_host_atom_Å": 0.34, "the_cell's_moment_μB": 0, "highest_filled_orbital": {"eV": -0.25, "percent_on_the_guest": 23}, "lowest_empty_orbital": {"eV": 0.76, "percent_on_the_guest": 28}}, "+1": {"nearest_atoms_Å": {"B": [1.96, 1.97, 2.11, 2.12, 2.25, 2.25, 2.38, 2.41, 2.42], "C": [2.1]}, "largest_move_of_a_host_atom_Å": 0.36, "the_cell's_moment_μB": 1, "moment_on_the_guest_μB": 0.29, "highest_filled_orbital": {"eV": 0.31, "percent_on_the_guest": 30}, "lowest_empty_orbital": {"eV": 0.75, "percent_on_the_guest": 36}}, "0": {"nearest_atoms_Å": {"B": [2.0, 2.0, 2.1, 2.11, 2.19, 2.21, 2.21, 2.29, 2.29], "C": [2.17, 2.47]}, "largest_move_of_a_host_atom_Å": 0.3, "the_cell's_moment_μB": 0, "highest_filled_orbital": {"eV": 0.53, "percent_on_the_guest": 33}, "lowest_empty_orbital": {"eV": 3.34, "percent_on_the_guest": 2}}, "-2": {"nearest_atoms_Å": {"B": [1.96, 2.02, 2.1, 2.18, 2.21, 2.34, 2.37], "C": [2.13, 2.18]}, "largest_move_of_a_host_atom_Å": 0.98, "the_cell's_moment_μB": 0, "highest_filled_orbital": {"eV": 1.3, "percent_on_the_guest": 16}, "lowest_empty_orbital": {"eV": 2.85, "percent_on_the_guest": 21}}, "-4": {"nearest_atoms_Å": {"B": [1.96, 2.04, 2.08, 2.14, 2.13, 2.2, 2.26, 2.29, 2.33]}, "largest_move_of_a_host_atom_Å": 2.55, "the_cell's_moment_μB": 0, "highest_filled_orbital": {"eV": 1.58, "percent_on_the_guest": 24}, "lowest_empty_orbital": {"eV": 3.33, "percent_on_the_guest": 6}}}}, "HSE06": {"moments_and_shares": "Hirshfeld's and Voronoi's, in our DFT code", "by_charge": {"+2": {"nearest_atoms_Å": {"B": [1.96, 1.98, 2.06, 2.14, 2.18, 2.22, 2.24, 2.3, 2.31], "C": [2.17, 2.4]}, "largest_move_of_a_host_atom_Å": 0.34, "the_cell's_moment_μB": 0, "highest_filled_orbital": {"eV": -0.35, "percent_on_the_guest": 14}, "lowest_empty_orbital": {"eV": 1.3, "percent_on_the_guest": 20}}, "+1": {"nearest_atoms_Å": {"B": [1.96, 1.97, 2.11, 2.11, 2.24, 2.24, 2.38, 2.42, 2.42], "C": [2.07]}, "largest_move_of_a_host_atom_Å": 0.36, "the_cell's_moment_μB": 1, "moment_on_the_guest_μB": 0.33, "highest_filled_orbital": {"eV": 0.26, "percent_on_the_guest": 19}, "lowest_empty_orbital": {"eV": 1.34, "percent_on_the_guest": 28}}, "0": {"nearest_atoms_Å": {"B": [2.0, 2.0, 2.1, 2.1, 2.18, 2.2, 2.21, 2.28, 2.28], "C": [2.15, 2.46]}, "largest_move_of_a_host_atom_Å": 0.3, "the_cell's_moment_μB": 0, "highest_filled_orbital": {"eV": 0.48, "percent_on_the_guest": 22}, "lowest_empty_orbital": {"eV": 3.92, "percent_on_the_guest": 1}}, "-2": {"nearest_atoms_Å": {"B": [1.97, 2.02, 2.1, 2.18, 2.21, 2.34, 2.36], "C": [2.12, 2.17]}, "largest_move_of_a_host_atom_Å": 0.96, "the_cell's_moment_μB": 0, "highest_filled_orbital": {"eV": 1.32, "percent_on_the_guest": 10}, "lowest_empty_orbital": {"eV": 3.46, "percent_on_the_guest": 11}}, "-4": {"nearest_atoms_Å": {"B": [1.95, 2.04, 2.1, 2.12, 2.14, 2.2, 2.24, 2.3, 2.33]}, "largest_move_of_a_host_atom_Å": 2.56, "the_cell's_moment_μB": 0, "highest_filled_orbital": {"eV": 1.56, "percent_on_the_guest": 9}, "lowest_empty_orbital": {"eV": 3.91, "percent_on_the_guest": 3}}}}, "DD-RSH-CAM": {"moments_and_shares": "Hirshfeld's and Voronoi's, in our DFT code", "by_charge": {"+2": {"nearest_atoms_Å": {"B": [1.96, 1.98, 2.07, 2.13, 2.18, 2.21, 2.23, 2.3, 2.31], "C": [2.16, 2.4]}, "largest_move_of_a_host_atom_Å": 0.33, "the_cell's_moment_μB": 0, "highest_filled_orbital": {"eV": -0.4, "percent_on_the_guest": 11}, "lowest_empty_orbital": {"eV": 1.53, "percent_on_the_guest": 19}}, "+1": {"nearest_atoms_Å": {"B": [1.96, 1.97, 2.11, 2.11, 2.24, 2.25, 2.38, 2.42, 2.42], "C": [2.07]}, "largest_move_of_a_host_atom_Å": 0.36, "the_cell's_moment_μB": 1, "moment_on_the_guest_μB": 0.35, "highest_filled_orbital": {"eV": 0.16, "percent_on_the_guest": 16}, "lowest_empty_orbital": {"eV": 1.65, "percent_on_the_guest": 28}}, "0": {"nearest_atoms_Å": {"B": [1.99, 2.0, 2.1, 2.1, 2.19, 2.2, 2.21, 2.28, 2.29], "C": [2.16, 2.46]}, "largest_move_of_a_host_atom_Å": 0.29, "the_cell's_moment_μB": 0, "highest_filled_orbital": {"eV": 0.4, "percent_on_the_guest": 20}, "lowest_empty_orbital": {"eV": 4.14, "percent_on_the_guest": 1}}, "-2": {"nearest_atoms_Å": {"B": [1.96, 2.02, 2.09, 2.19, 2.21, 2.33, 2.36], "C": [2.14, 2.17]}, "largest_move_of_a_host_atom_Å": 0.97, "the_cell's_moment_μB": 0, "highest_filled_orbital": {"eV": 1.28, "percent_on_the_guest": 10}, "lowest_empty_orbital": {"eV": 3.68, "percent_on_the_guest": 10}}, "-4": {"nearest_atoms_Å": {"B": [1.95, 2.04, 2.1, 2.12, 2.14, 2.21, 2.25, 2.3, 2.34]}, "largest_move_of_a_host_atom_Å": 2.56, "the_cell's_moment_μB": 0, "highest_filled_orbital": {"eV": 1.54, "percent_on_the_guest": 9}, "lowest_empty_orbital": {"eV": 4.12, "percent_on_the_guest": 3}}}}}, "structure": {"host": {"relaxed_in": "r²SCAN", "relaxed_by": "our DFT code", "cell": {"a": 8.752, "b": 5.594, "c": 5.045, "beta": 118.81}, "sites": [["B", "2a", 0, 0, 0], ["B", "2a", 0.1853, 0, 0.6569], ["B", "2a", 0.3835, 0, 0.6313], ["B", "2a", 0.694, 0, 0.8085], ["B", "4b", 0.0249, 0.1624, 0.324], ["B", "4b", 0.1327, 0.2567, 0.1186], ["B", "4b", 0.251, 0.2543, 0.5142], ["B", "4b", 0.3567, 0.1609, 0.3041], ["C", "2a", 0.1965, 0, 0.9944], ["C", "2a", 0.5729, 0, 0.9234], ["C", "2a", 0.8176, 0, 0.701]], "starting_structure": "a calculated one from the Alexandria database"}, "defect_in_r²SCAN": {"supercell_vectors_Å": [[-4.862, 0.0, 8.841], [-8.752, -5.594, 0.0], [8.752, -5.594, 0.0]], "the_16_nearest_atoms_from_the_guest_by_charge_Å": {"+2": [["B", 1.85, -0.66, -0.01], ["B", -0.08, -1.98, -0.15], ["B", 1.73, 1.13, -0.03], ["B", -1.47, -1.31, 0.87], ["B", 0.18, 2.16, -0.14], ["C", -1.29, 0.13, 1.76], ["B", -1.54, -1.26, -0.98], ["B", -1.39, 1.53, 0.87], ["B", -0.08, 0.11, -2.27], ["B", -1.45, 1.49, -0.98], ["C", -1.5, 0.13, -1.88], ["B", 2.25, 0.15, -1.52], ["B", 2.26, 0.17, 1.5], ["B", -0.32, 0.13, 3.0], ["C", 1.27, 0.14, -2.77], ["B", -0.5, -2.73, 1.36]], "+1": [["B", 1.5, -1.23, -0.24], ["B", 1.5, 1.25, -0.24], ["C", -1.43, 0.01, 1.54], ["B", -0.04, -2.09, -0.31], ["B", -0.03, 2.1, -0.31], ["B", -1.58, -1.44, 0.69], ["B", -1.58, 1.45, 0.69], ["B", 2.0, 0.01, 1.28], ["B", -1.62, -1.39, -1.13], ["B", -1.62, 1.4, -1.13], ["B", -0.28, 0.01, -2.47], ["B", 1.94, 0.01, -1.63], ["C", -1.65, 0.01, -1.99], ["B", -0.52, 0.01, 2.83], ["C", 1.24, 0.01, 2.77], ["C", 1.07, 0.01, -2.95]], "0": [["B", 1.62, 1.17, -0.1], ["B", 1.62, -1.17, -0.11], ["B", 0.12, -2.09, -0.19], ["B", 0.12, 2.09, -0.19], ["C", -1.34, 0.0, 1.7], ["B", -0.13, 0.0, -2.18], ["B", -1.47, -1.43, 0.82], ["B", -1.47, 1.44, 0.82], ["B", -1.52, -1.38, -1.01], ["B", -1.52, 1.39, -1.01], ["C", -1.57, 0.01, -1.91], ["B", 2.11, 0.0, 1.37], ["B", 2.12, 0.0, -1.52], ["B", -0.39, 0.0, 2.95], ["C", 1.19, 0.0, -2.81], ["B", -0.54, -2.84, 1.29]], "-2": [["B", 1.77, -0.81, -0.22], ["B", -1.3, -0.64, 1.42], ["B", 0.92, 0.36, -1.86], ["C", 1.16, -1.43, 1.07], ["C", -2.09, -0.63, -0.05], ["B", -0.2, 1.01, 1.93], ["B", 1.1, 1.74, 0.81], ["B", -0.55, 1.34, -1.84], ["B", -2.06, 0.81, -0.85], ["B", 0.97, -1.54, -1.74], ["B", -1.13, 2.24, -0.3], ["C", -0.26, 2.33, 1.04], ["B", 2.46, 0.8, -0.84], ["B", -0.26, -2.07, 1.82], ["B", -2.03, -2.01, -0.84], ["B", 1.33, 0.5, 2.69]], "-4": [["B", -1.5, 1.21, -0.36], ["B", 1.07, -1.19, 1.26], ["B", 0.36, -2.04, -0.27], ["B", 0.87, -0.93, -1.71], ["B", 1.97, 0.57, 0.6], ["B", 1.8, 0.55, -1.15], ["B", 0.33, 1.46, 1.69], ["B", -0.23, -0.47, 2.23], ["B", -1.18, -0.62, -1.91], ["B", -2.82, 0.6, 0.6], ["C", 1.81, 1.88, 1.47], ["B", -1.91, 2.03, 1.15], ["C", -0.1, -0.89, -2.94], ["B", -1.17, -2.83, -0.32], ["B", 2.74, -0.91, 1.08], ["C", -2.71, -0.81, 1.36]]}}}, "notes": {"on all the methods": ["Charges from +4 to −4 were calculated, in a supercell of 120 atoms whose images lie 10.1 Å apart. There, at one mean-value k-point, away from Γ, VASP relaxed 266 defect structures with PBEsol, and then, with r²SCAN, the best at each charge that the defect held. A relaxation stops, often at its first step in the second functional, once it is predicted to gain under 4 meV more in the first or 8 meV in the second (16 after its first step), and that gain is counted. One that runs out of steps may have up to 50 meV left. The size correction (after Kumagai and Oba) uses a static permittivity of 7.3 to 8.2 by axis. Of the structures in PBEsol, 168 began from random places, at charges of +3, +2, +1, 0, −1, −2 and −3, and two of these came to no usable end. An earlier best structure at each such charge was also relaxed further in PBEsol, towards a tolerance of 0.2 meV. Where PBEsol left other forms near the best there, the lowest few were relaxed in r²SCAN too. Last, seven in PBEsol began from the best structure of a nearby charge. That stage found no clearly lower state that is counted. Since the first supercell's size can decide between close structures, four more of them, at charges of +2 and −2, were relaxed in r²SCAN in a larger one too. So were two that came of relaxing a winner's structure at a nearby charge in the first supercell, at charges of +3 and +1. For the charge +2 such a structure lies 0.28 eV (7% of HSE06's gap) below the earlier choice there, and 0.08 eV below it in the first supercell. It takes that one's place in both cells. For the charge −2 such a structure lies 0.21 eV (6% of HSE06's gap) below the earlier choice there, and 0.03 eV below it in the first supercell. It takes that one's place in both cells. Unless it was supplied later, a structure that was replaced didn't go on to the hybrids, in which it could be the lower. After all that, two more structures were supplied, since other runs of ours suggested a lower state or a further stable charge. At −3 and −4 there were two that we had reached by relaxations, at this charge or others, from a starting structure with the guest in a host atom's place and that atom beside it. Each was relaxed in r²SCAN in the first supercell and, if it was sound there, in the larger one, which decides. That lowered r²SCAN's own state by 0.11 eV at −3 and 0.72 eV at −4. Each form that we had reached so was also tried in PBEsol at any nearby charge where it seemed promising, and only the best were supplied.", "But for what was supplied, only its likeliest places and some random ones were calculated, so a lower one may have been missed.", "A guest that takes a host atom's site, and leaves that atom between the others, can count as this defect too, but the search often misses such forms. The values aren't compared with those of the two as separate defects, which may cost less.", "At a charge of −4 it has in effect taken one B's site in the first supercell, so the atom without a site is the host's.", "Only the nearest neighbours are listed, so longer bonds may be left out.", "Every value leaves out spin–orbit coupling, which in r²SCAN hardly changes the host's gap.", "The host was relaxed with its symmetry kept. On a coarser k-mesh that both codes took, VASP's gap with the supercell's PAW files differs from our DFT code's in HSE06 by −0.003 eV (−0.1%), and in DD-RSH-CAM by −0.001 eV (+0.0%).", "DD-RSH-CAM's share of exact exchange comes from the electronic permittivity in r²SCAN, and wasn't made self-consistent. Fitted to the screening in the random-phase approximation on r²SCAN's bands, its inverse range is 1.51 Å⁻¹.", "The search can still miss a lower structure. In 91 settled defects of a random sample, twelve further random starting structures at each charge that they held lowered the least energy at some Fermi level by over 0.1 eV in 11, in r²SCAN's first supercell. The median of those falls was 0.4 eV (17% of the gap), and the largest 1.9 eV. Counting unstable charges too, 27 of 424 states fell by over 0.1 eV. This record's search had one more round than was tested there, and how often that still misses a structure wasn't measured.", "To scale any error here, 0.1 eV is 2.6% of this crystal's gap in HSE06. The tests and other runs of ours that the methods' notes cite mostly used earlier builds of the programs."], "on r²SCAN": ["Aligned by the mean electrostatic potential, HSE06's valence-band top lies 0.43 eV below r²SCAN's, and its conduction-band bottom 0.13 eV above r²SCAN's, whose gap is 3.24 eV with the supercell's settings. Unless it is said below, a deep level stays put while those edges move, so its depth changes by that edge's shift.", "With r²SCAN, VASP also relaxed the states that are stable or nearly so in a larger supercell, of 315 atoms whose images lie 13.3 Å apart, and corrected them likewise. That changed their energies by −0.05 eV at +2, −0.09 eV at +1, −0.10 eV at 0, +0.04 eV at −1, −0.07 eV at −2, −0.09 eV at −3 and −0.23 eV at −4. The results include those changes, while the structures and the relaxation that follows a capture are the first cell's. Any other charge takes the change of the nearest one that was repeated, or of that one's earlier structure where the larger cell chose another. Counting from the valence-band top, and with the structures that the larger cell chose, the first cell alone gave (+2/+1) at 0.36 eV; (+1/0) at 0.87 eV; (0/−2) at 3.34 eV; (−2/−4) at 3.79 eV. A still larger cell might move the formation energy by up to as much again, either way.", "The level (0/−2) takes more than one electron at once (negative U), and there the charge −1 lies 0.34 eV higher. The level (−2/−4) takes more than one electron at once (negative U), and there the charge −3 lies 0.23 eV higher.", "At a charge of +2, it has 9 B at 1.96 to 2.30 Å and 1 C at 2.18 Å. At a charge of +1, with one unpaired electron and 35% of the atoms' spin on one Pd, it has 7 B at 1.96 to 2.38 Å and 1 C at 2.10 Å. At a charge of 0, it has 9 B at 2.00 to 2.29 Å and 1 C at 2.17 Å. At a charge of −2, it has 7 B at 1.96 to 2.37 Å and 2 C at 2.13 to 2.18 Å, and one C atom has moved 1.0 Å off its site. At a charge of −4, it has 9 B at 1.96 to 2.33 Å, and one B atom has moved 2.6 Å away from it.", "From its element at 0 K, whatever else that would form, it costs 0.34 eV less.", "Of that relaxation, 0.04 eV is the correction for the cell's size, mostly for the ions' polarisation beyond it. The motion and its forces are only those within the cell. By the forces that set off that motion, the phonons' mean energy is 70 meV, and so the Huang–Rhys factor is 3.5. That makes the band 0.31 eV wide at half its height in the cold, and 0.33 eV at 300 K. The two states' parabolas cross 7.5 eV up, which is the classical barrier to capture without light. Any error in HSE06's gap passes into these energies. Stiff modes rule the phonons' mean energy, so the Huang–Rhys factor is a lower bound. This isn't the light of a transition within Pd's own d or f shells, which wasn't calculated. In our tests of an earlier version of this method in GaN, emission peaks were 0.15 to 0.9 eV too low, or 4 to 26% of its gap.", "Where Pd has a partly filled d or f shell, its levels are less sure, since r²SCAN misplaces such a shell. That near the conduction-band bottom, and at so high a charge, (−2/−4) may not lie in the gap at all, given the error of the correction for the cell's size.", "With the Fermi level at the valence-band top, the formation energy is 6.50 eV at a charge of +4. By these runs that charge is never stable, and in a larger cell the defect may not keep it.", "At a charge of +3, where it isn't stable, the last carriers may be the band's own, which only so small a cell holds near the defect. The size correction reaches 2.7 eV in the first supercell, so the energy at a charge of +3, +2 and −4 is less sure. The level (+2/+1) lies inside r²SCAN's own valence band, and would leave the gap if it moved with that edge to HSE06's. The level (−2/−4) lies inside r²SCAN's own conduction band, and would leave the gap if it moved with that edge to HSE06's. HSE06 often makes so wide a gap too narrow, by a few tenths of an eV or, in the widest, by over 2 eV, so levels may lie further from one edge or both than is given, and one just inside the true gap may be missed. The edges' error also passes into the formation energies of charged states, and of those with a shallow or localised carrier.", "The chemical potentials rest on energies at 0 K in r²SCAN, by our DFT code, of the elements, the host and any competing phases, each relaxed within its symmetry and searched for lower magnetic states in small cells. Those phases were picked from lists of known and predicted crystals by earlier calculations and learned potentials' estimates, so one may have been missed. Unmeasured cells that seem to be only the host with a little of the guest weren't counted."], "on HSE06": ["Our DFT code then relaxed the perfect cell and twelve of the defect's structures in HSE06, on the same lattice. The perfect cell's atoms hardly moved. The valence-band top and the gap of 3.81 eV are HSE06's by our DFT code for the crystal's own cell, whose atoms were relaxed likewise, but on a k-mesh and with its symmetry kept. That widened the gap by 0.01 eV.", "At each structure's end our DFT code searched for a lower electronic state, with the net spin free. The atoms were held in that search, so it can miss a state that is lower only once they have moved. For the states that count it found none more than 0.03 eV lower.", "Last, this hybrid relaxed the defect straight from each supplied structure. At −3 and −4 that gave the state that counts, whose gain on relaxing is from there.", "With r²SCAN, VASP also relaxed the states that are stable or nearly so in a larger supercell, of 315 atoms whose images lie 13.3 Å apart, and corrected them likewise. That changed their energies by −0.05 eV at +2, −0.09 eV at +1, −0.10 eV at 0, +0.04 eV at −1, −0.07 eV at −2, −0.09 eV at −3 and −0.23 eV at −4. HSE06 wasn't run in that cell, and its energies at those charges are given the same changes. Any other charge takes the change of the nearest one that was repeated, or of that one's earlier structure where the larger cell chose another.", "As the Fermi level rises through the gap, the defect's charge goes from +2 to +1, then 0, then −2, then −4. (+2/+1) lies 0.16 eV above the valence-band top and 3.65 eV below the conduction-band bottom. (+1/0) lies 0.68 eV above the valence-band top and 3.13 eV below the conduction-band bottom. (0/−2) lies 3.33 eV above the valence-band top and 0.48 eV below the conduction-band bottom. It takes more than one electron at once (negative U), and there the charge −1 lies 0.43 eV higher. (−2/−4) lies 3.59 eV above the valence-band top and 0.22 eV below the conduction-band bottom. It takes more than one electron at once (negative U), and there the charge −3 lies 0.31 eV higher.", "Counting from the valence-band top, the study from r²SCAN's energies, in HSE06's gap of 3.80 eV on r²SCAN's structure, has (+2/+1) at 0.32 eV; (+1/0) at 0.85 eV; (0/−2) at 3.36 eV; (−2/−4) at 3.71 eV.", "At a charge of +2, it has 9 B at 1.96 to 2.31 Å and 1 C at 2.17 Å. At a charge of +1, with one unpaired electron and 33% of the atoms' spin on one Pd, it has 7 B at 1.96 to 2.38 Å and 1 C at 2.07 Å. At a charge of 0, it has 9 B at 2.00 to 2.28 Å and 1 C at 2.15 Å. At a charge of −2, it has 7 B at 1.97 to 2.36 Å and 2 C at 2.12 to 2.17 Å, and one C atom has moved 1.0 Å off its site. At a charge of −4, it has 9 B at 1.95 to 2.33 Å, and one B atom has moved 2.6 Å away from it.", "The defect's own relaxation in HSE06 gained 0.06 eV at +4, 0.03 eV at +3, 0.02 eV at +2, 0.01 eV at +1, 0.01 eV at 0, 0.01 eV at −1, 0.02 eV at −2, 0.01 eV at −3 and 0.02 eV at −4.", "The following capture's numbers are only for information, and aren't settled, since one of its two states isn't counted as stable. At a charge of −2 the defect can capture a hole from the valence-band top, which frees 2.90 eV. The atoms then rearrange, by 18.6 amu^½ Å in mass-weighted distance, and give 0.93 eV to phonons, so the emission peaks at 1.97 eV. Of that relaxation, 0.08 eV is the correction for the cell's size, mostly for the ions' polarisation beyond it. The motion and its forces are only those within the cell. An atom moves by 1.5 Å or more, even to the nearest copy of the final structure. Any error in HSE06's gap passes into these energies. So this capture's relaxation probably includes a step from one well to another, which one pair of parabolas doesn't describe, and no phonon energy, Huang–Rhys factor, barrier or width is given. This capture is at the level (−1/−2), 2.90 eV above the valence-band top and 0.91 eV below the conduction-band bottom. That isn't among the levels above, since the state at a charge of −1 misses being stable by 0.43 eV where it comes nearest. In that state, with one unpaired electron and 41% of the atoms' spin on five B and one Pd, it has 9 B at 1.98 to 2.39 Å and 1 C at 2.26 Å.", "Where Pd has a partly filled d or f shell, its levels are less sure, since its starting structures and spins come mostly from semilocal functionals, and a hybrid too can misplace such a shell. That near the valence-band top, and at so high a charge, (+2/+1) may not lie in the gap at all, given the error of the correction for the cell's size. That near the conduction-band bottom, and at so high a charge, (−2/−4) may not lie in the gap at all, given the error of the correction for the cell's size.", "HSE06 often makes so wide a gap too narrow, by a few tenths of an eV or, in the widest, by over 2 eV, so levels may lie further from one edge or both than is given, and one just inside the true gap may be missed."], "on DD-RSH-CAM": ["Our DFT code then relaxed the perfect cell and twelve of the defect's structures in DD-RSH-CAM, on the same lattice. The perfect cell's atoms hardly moved. The valence-band top and the gap of 4.02 eV are DD-RSH-CAM's by our DFT code for the crystal's own cell, whose atoms were relaxed likewise, but on a k-mesh and with its symmetry kept. That narrowed the gap by 0.01 eV. DD-RSH-CAM's share of exact exchange falls from 100% at short range to 15% at long range, which is the inverse of the crystal's electronic permittivity, and is half way between at 0.3 Å.", "At each structure's end our DFT code searched for a lower electronic state, with the net spin free. The atoms were held in that search, so it can miss a state that is lower only once they have moved. For the states that count it found none more than 0.03 eV lower.", "Last, this hybrid relaxed the defect straight from each supplied structure. At −4 that gave the state that counts, whose gain on relaxing is from there. At −3 that gave no clearly lower state that is counted.", "With r²SCAN, VASP also relaxed the states that are stable or nearly so in a larger supercell, of 315 atoms whose images lie 13.3 Å apart, and corrected them likewise. That changed their energies by −0.05 eV at +2, −0.09 eV at +1, −0.10 eV at 0, +0.04 eV at −1, −0.07 eV at −2, −0.09 eV at −3 and −0.23 eV at −4. DD-RSH-CAM wasn't run in that cell, and its energies at those charges are given the same changes. Any other charge takes the change of the nearest one that was repeated, or of that one's earlier structure where the larger cell chose another.", "As the Fermi level rises through the gap, the defect's charge goes from +2 to +1, then 0, then −2, then −4. (+2/+1) lies 0.22 eV above the valence-band top and 3.79 eV below the conduction-band bottom. (+1/0) lies 0.79 eV above the valence-band top and 3.23 eV below the conduction-band bottom. (0/−2) lies 3.43 eV above the valence-band top and 0.58 eV below the conduction-band bottom. It takes more than one electron at once (negative U), and there the charge −1 lies 0.42 eV higher. (−2/−4) lies 3.76 eV above the valence-band top and 0.26 eV below the conduction-band bottom. It takes more than one electron at once (negative U), and there the charge −3 lies 0.34 eV higher.", "Counting from the valence-band top, the study from r²SCAN's energies, in HSE06's gap of 3.8 eV, has (+2/+1) at 0.32 eV; (+1/0) at 0.85 eV; (0/−2) at 3.36 eV; (−2/−4) at 3.71 eV.", "At a charge of +2, it has 9 B at 1.96 to 2.31 Å and 1 C at 2.16 Å. At a charge of +1, with one unpaired electron and 35% of the atoms' spin on one Pd, it has 7 B at 1.96 to 2.38 Å and 1 C at 2.07 Å. At a charge of 0, it has 9 B at 1.99 to 2.29 Å and 1 C at 2.16 Å. At a charge of −2, it has 7 B at 1.96 to 2.36 Å and 2 C at 2.14 to 2.17 Å, and one C atom has moved 1.0 Å off its site. At a charge of −4, it has 9 B at 1.95 to 2.34 Å, and one B atom has moved 2.6 Å away from it.", "The defect's own relaxation in DD-RSH-CAM gained 0.05 eV at +4, 0.02 eV at +3, 0.01 eV at +2, 0.01 eV at +1, 0.01 eV at 0, 0.01 eV at −1, 0.02 eV at −2, 0.02 eV at −3 and 0.02 eV at −4.", "The following capture's numbers are only for information, and aren't settled, since one of its two states isn't counted as stable. At a charge of −2 the defect can capture a hole from the valence-band top, which frees 3.01 eV. The atoms then rearrange, by 18.6 amu^½ Å in mass-weighted distance, and give 0.95 eV to phonons, so the emission peaks at 2.06 eV. Of that relaxation, 0.08 eV is the correction for the cell's size, mostly for the ions' polarisation beyond it. The motion and its forces are only those within the cell. An atom moves by 1.5 Å or more, even to the nearest copy of the final structure. Any error in DD-RSH-CAM's gap passes into these energies. So this capture's relaxation probably includes a step from one well to another, which one pair of parabolas doesn't describe, and no phonon energy, Huang–Rhys factor, barrier or width is given. This capture is at the level (−1/−2), 3.01 eV above the valence-band top and 1.01 eV below the conduction-band bottom. That isn't among the levels above, since the state at a charge of −1 misses being stable by 0.42 eV where it comes nearest. In that state, with one unpaired electron and 41% of the atoms' spin on five B and one Pd, it has 9 B at 1.98 to 2.39 Å and 1 C at 2.27 Å.", "Where Pd has a partly filled d or f shell, its levels are less sure, since its starting structures and spins come mostly from semilocal functionals, and a hybrid too can misplace such a shell. That near the valence-band top, and at so high a charge, (+2/+1) may not lie in the gap at all, given the error of the correction for the cell's size. That near the conduction-band bottom, and at so high a charge, (−2/−4) may not lie in the gap at all, given the error of the correction for the cell's size."]}, "run_times": ["HSE06 single point, with a search for lower states, in our DFT code, 2 runs (120 to 121 atoms): 161 to 220 s each on 8 vCPUs (AMD EPYC).", "HSE06 relaxation, with a search for lower states, in our DFT code, 12 runs (120 to 121 atoms): 82 to 1,630 s each on 8 vCPUs (AMD EPYC, Intel Xeon).", "HSE06 band edges of the host in our DFT code (15 atoms): 17 s on 16 vCPUs (AMD EPYC).", "HSE06 relaxation of the host's own cell in our DFT code (15 atoms): 28 s on 8 vCPUs (AMD EPYC).", "HSE06 band edges of the host in our DFT code (15 atoms): 174 s on 8 vCPUs (Intel Xeon).", "DD-RSH-CAM single point, with a search for lower states, in our DFT code, 2 runs (120 to 121 atoms): 174 to 410 s each on 8 vCPUs (AMD EPYC).", "DD-RSH-CAM relaxation, with a search for lower states, in our DFT code, 12 runs (120 to 121 atoms): 95 to 1,207 s each on 8 vCPUs (AMD EPYC, Intel Xeon).", "DD-RSH-CAM band edges of the host in our DFT code (15 atoms): 22 s on 16 vCPUs (AMD EPYC).", "DD-RSH-CAM relaxation of the host's own cell in our DFT code (15 atoms): 44 s on 8 vCPUs (AMD EPYC).", "DD-RSH-CAM band edges of the host in our DFT code (15 atoms): 63 s on 8 vCPUs (AMD EPYC).", "HSE06 relaxation, with a search for lower states, in our DFT code, 2 runs (121 atoms): 18 to 25 s each on one H100.", "DD-RSH-CAM relaxation, with a search for lower states, in our DFT code, 2 runs (121 atoms): 22 to 26 s each on one H100.", "HSE06 single point of a reference in our DFT code (1 atoms): 27 s on 8 vCPUs (AMD EPYC).", "r²SCAN single point, with a search for lower states, in our DFT code, 6 runs (120 to 121 atoms): 36 to 119 s each on 8 vCPUs (AMD EPYC, AMD EPYC 9755).", "r²SCAN single point of a reference in our DFT code (1 atoms): 3 s on 8 vCPUs (AMD EPYC).", "G₀W₀ of the host in our DFT code (15 atoms): 17 s on 16 vCPUs (AMD EPYC).", "G₀W₀ of a doped supercell in our DFT code, 4 runs (121 atoms): 43 to 87 s each on 16 vCPUs (AMD EPYC, AMD EPYC 9755, Intel Xeon)."]}